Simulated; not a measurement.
{"material": "amorphous Nd₀.₇Dy₀.₃O₁.₅ on InAs", "family": "amorphous insulators on silicon, germanium and other cubic channels", "design": {"channel": "InAs", "host": "Nd", "guest": "Dy", "share": 0.3, "nitrogen": 0}, "what": "one cell of amorphous Nd₀.₇Dy₀.₃O₁.₅", "formula": "Dy12Nd28O60", "method": "Quenched from the melt with the learned potential PET-MAD, which also gave the vibrations, and relaxed with its cell in r²SCAN (our DFT code). The gap with vibrations is from one snapshot, so its difference from the gap at rest is noisy. A gap is at Γ. It passes over one filled level for every 20 anions, and up to as many empty ones that are spread over fewer than ten atoms. The optical permittivity is from r²SCAN in VASP.", "check_against_measurements": {"summary": "This method failed its check, against internal photoemission from one group on 12 channels and photoemission from seven groups on silicon. Between channels, a change in the insulator's conduction edge over the channel's valence edge was 0.68 eV off (root mean square), where 0.5 was allowed and predicting no change gives 0.70. A change of insulator was 0.69 eV off for electrons, against 0.64, and 0.87 for holes, against 0.92. Without silica, both were about twice as far off as predicting no change. Against internal photoemission, the conduction edges of insulators other than silica lay 0.5 eV too low on silicon, on average, and 0.5 eV too high on germanium. Barriers for holes were 0.7 eV too high on average, and Al₂O₃'s and HfO₂'s on silicon 0.9 to 2.3 eV too high. Nine of the alloy channels weren't compared, SiGe among them. The channel's gap, which the barrier for electrons subtracts, is unchecked, as are the density, the permittivity and the bonds.", "properties": {}}, "known_limit": "Where our DFT code holds a lanthanide's 4f shell in the core, it uses pslibrary's PAW files with an added f projector. That projector was set by agreement with VASP, so a repeat in VASP isn't wholly independent.", "caveats": ["The learned potential treated Dy as Y. DFT has Dy with its 4f shell in the core, so the edges leave out any 4f levels.", "The learned potential treated Nd as La. DFT has Nd with its 4f shell in the core, so the edges leave out any 4f levels.", "By our own rule, a cell is partly crystallised if its cations' strongest Bragg peak is over half a perfect crystal's. Glassy ones have 0.15 to 0.4 of it, and some lie between.", "The hybrid's gaps of these glasses can miss those of real films by about 2 eV either way. Silica's is 9.9 eV against a measured 8.9 (Afanas'ev and Stesmans, 2000)."], "quench_ps": 13.8, "partly_crystallised": false, "density_g_cm3": 6.731, "optical_permittivity_zz": 3.916, "gap_ev": {"r2scan": 3.649, "hse06": 4.601, "dielectric_dependent_pbe0": 5.381, "dielectric_dependent_pbe0_with_vibrations": 5.111}, "cations": {"Dy": {"anions_around": 5.833, "median_bond_angstrom": 2.274}, "Nd": {"anions_around": 5.929, "median_bond_angstrom": 2.384}}, "largest_force_left_ev_angstrom": 0.025, "structure_from_learned_potential": {"lattice_angstrom": [[12.174, 0.0, 0.0], [0.0, 12.174, 0.0], [0.0, 0.0, 12.174]], "sites_fractional": [["Nd", 0.1418, 0.3769, 0.2364], ["Nd", 0.2538, 0.0742, 0.2178], ["O", 0.2619, 0.9484, 0.6443], ["Dy", 0.6832, 0.3603, 0.2798], ["Dy", 0.4164, 0.5431, 0.2389], ["O", 0.3885, 0.2162, 0.5298], ["Nd", 0.9634, 0.3861, 0.4934], ["Dy", 0.4071, 0.0594, 0.9609], ["O", 0.0886, 0.5133, 0.6151], ["O", 0.034, 0.6899, 0.0923], ["Nd", 0.9534, 0.4179, 0.9759], ["O", 0.7498, 0.2337, 0.1657], ["Nd", 0.9429, 0.205, 0.7662], ["Dy", 0.9349, 0.2087, 0.1937], ["O", 0.5332, 0.4026, 0.1874], ["O", 0.9055, 0.7601, 0.7072], ["O", 0.5282, 0.6843, 0.1811], ["Nd", 0.1228, 0.7665, 0.2547], ["O", 0.6393, 0.5145, 0.638], ["O", 0.8935, 0.3944, 0.7646], ["Nd", 0.204, 0.4673, 0.76], ["Nd", 0.2027, 0.5982, 0.0201], ["Nd", 0.6018, 0.0457, 0.758], ["O", 0.3877, 0.6564, 0.3929], ["O", 0.4993, 0.9237, 0.6251], ["O", 0.7862, 0.1069, 0.8189], ["O", 0.7892, 0.5919, 0.8201], ["O", 0.0577, 0.5037, 0.357], ["Nd", 0.9002, 0.7084, 0.9513], ["O", 0.844, 0.5513, 0.0446], ["Nd", 0.2126, 0.5624, 0.4571], ["O", 0.3366, 0.1994, 0.0579], ["Dy", 0.199, 0.0715, 0.7535], ["O", 0.7236, 0.0022, 0.0955], ["Dy", 0.7476, 0.1462, 0.9978], ["Nd", 0.0158, 0.0769, 0.4476], ["Nd", 0.8289, 0.8993, 0.229], ["Nd", 0.9144, 0.5765, 0.2276], ["O", 0.9101, 0.2084, 0.5715], ["Nd", 0.9636, 0.7491, 0.5078], ["O", 0.2501, 0.8867, 0.2053], ["O", 0.0167, 0.2612, 0.3567], ["Nd", 0.6159, 0.8612, 0.0006], ["Nd", 0.6752, 0.7127, 0.7343], ["Dy", 0.7152, 0.5463, 0.466], ["Nd", 0.1657, 0.2213, 0.9781], ["O", 0.4817, 0.9219, 0.8676], ["O", 0.9462, 0.0423, 0.2702], ["O", 0.4021, 0.1482, 0.2989], ["O", 0.1956, 0.0493, 0.3992], ["O", 0.7809, 0.3692, 0.4413], ["O", 0.7393, 0.5375, 0.2764], ["O", 0.1395, 0.734, 0.4427], ["O", 0.7042, 0.9675, 0.3452], ["O", 0.715, 0.0113, 0.6029], ["O", 0.9243, 0.9278, 0.5265], ["O", 0.8758, 0.5682, 0.5384], ["Nd", 0.3581, 0.0308, 0.4979], ["Dy", 0.8657, 0.9428, 0.7006], ["O", 0.6075, 0.2215, 0.3717], ["O", 0.3766, 0.4028, 0.8433], ["Nd", 0.4175, 0.812, 0.2574], ["O", 0.3289, 0.4701, 0.6101], ["O", 0.2271, 0.0424, 0.9237], ["O", 0.1164, 0.198, 0.1584], ["O", 0.307, 0.419, 0.3314], ["Nd", 0.6527, 0.5828, 0.0767], ["Nd", 0.4282, 0.289, 0.6956], ["O", 0.1436, 0.2556, 0.7817], ["O", 0.4849, 0.9376, 0.3804], ["O", 0.5478, 0.4579, 0.4144], ["O", 0.2447, 0.6237, 0.2097], ["O", 0.1472, 0.4136, 0.0279], ["O", 0.5849, 0.6873, 0.9269], ["O", 0.6567, 0.7183, 0.52], ["O", 0.2834, 0.635, 0.8484], ["O", 0.7197, 0.8798, 0.8209], ["O", 0.0382, 0.5682, 0.8707], ["Dy", 0.4508, 0.5732, 0.8753], ["Nd", 0.7013, 0.4108, 0.774], ["O", 0.7697, 0.762, 0.0795], ["O", 0.5701, 0.1616, 0.954], ["O", 0.4725, 0.9621, 0.116], ["O", 0.6183, 0.2463, 0.6791], ["Nd", 0.7207, 0.1962, 0.5248], ["O", 0.5985, 0.4503, 0.9271], ["Nd", 0.4662, 0.3382, 0.0187], ["Dy", 0.4385, 0.3026, 0.3839], ["Nd", 0.3747, 0.8321, 0.7418], ["Dy", 0.9385, 0.5709, 0.7157], ["O", 0.9585, 0.3937, 0.1687], ["O", 0.481, 0.6761, 0.7172], ["O", 0.3937, 0.5286, 0.0476], ["O", 0.9286, 0.2211, 0.9901], ["Dy", 0.6245, 0.8931, 0.4925], ["O", 0.9288, 0.7543, 0.317], ["O", 0.0203, 0.0368, 0.7302], ["Nd", 0.4731, 0.5817, 0.5477], ["Nd", 0.5796, 0.0728, 0.2434], ["O", 0.3892, 0.1275, 0.7776]]}, "structure_after_r2scan": {"lattice_angstrom": [[12.187, -0.222, 0.128], [-0.222, 11.965, 0.199], [0.128, 0.199, 11.764]], "sites_fractional": [["Nd", 0.1359, 0.3795, 0.2323], ["Nd", 0.2383, 0.0885, 0.2297], ["O", 0.2592, 0.9369, 0.6584], ["Dy", 0.6859, 0.3592, 0.283], ["Dy", 0.4223, 0.5475, 0.2328], ["O", 0.3725, 0.2113, 0.5449], ["Nd", 0.9636, 0.3894, 0.4912], ["Dy", 0.3997, 0.0477, 0.9738], ["O", 0.0914, 0.5075, 0.6043], ["O", 0.0399, 0.6912, 0.0839], ["Nd", 0.9577, 0.4215, 0.9728], ["O", 0.7425, 0.2245, 0.1721], ["Nd", 0.9476, 0.2032, 0.7735], ["Dy", 0.9336, 0.2067, 0.1849], ["O", 0.5495, 0.4175, 0.1779], ["O", 0.9079, 0.7607, 0.7142], ["O", 0.5313, 0.6994, 0.1641], ["Nd", 0.1226, 0.7782, 0.2411], ["O", 0.6368, 0.5081, 0.6418], ["O", 0.8996, 0.3919, 0.76], ["Nd", 0.202, 0.4659, 0.7553], ["Nd", 0.2061, 0.6052, 0.0158], ["Nd", 0.5959, 0.0383, 0.7622], ["O", 0.3919, 0.6551, 0.3916], ["O", 0.4938, 0.931, 0.6275], ["O", 0.7829, 0.1078, 0.8151], ["O", 0.7943, 0.5822, 0.8211], ["O", 0.0599, 0.5112, 0.347], ["Nd", 0.9023, 0.7106, 0.9429], ["O", 0.8453, 0.5486, 0.041], ["Nd", 0.2156, 0.5674, 0.4464], ["O", 0.3439, 0.193, 0.0732], ["Dy", 0.1963, 0.0685, 0.7563], ["O", 0.7238, 0.9949, 0.0925], ["Dy", 0.7407, 0.1458, 0.9965], ["Nd", 0.0099, 0.0821, 0.4507], ["Nd", 0.826, 0.9002, 0.231], ["Nd", 0.9162, 0.5804, 0.2218], ["O", 0.9104, 0.2086, 0.5743], ["Nd", 0.971, 0.7552, 0.5017], ["O", 0.2508, 0.9084, 0.1931], ["O", 0.0193, 0.2624, 0.3542], ["Nd", 0.6114, 0.8472, 0.013], ["Nd", 0.6768, 0.7042, 0.738], ["Dy", 0.7179, 0.549, 0.465], ["Nd", 0.1988, 0.2432, 0.9701], ["O", 0.4773, 0.912, 0.881], ["O", 0.9547, 0.0377, 0.2656], ["O", 0.3992, 0.1457, 0.308], ["O", 0.1872, 0.0508, 0.4169], ["O", 0.7826, 0.3725, 0.4446], ["O", 0.7397, 0.5435, 0.2731], ["O", 0.1444, 0.7398, 0.4317], ["O", 0.7008, 0.97, 0.345], ["O", 0.7102, 0.0117, 0.602], ["O", 0.9128, 0.9266, 0.5212], ["O", 0.8812, 0.5755, 0.5312], ["Nd", 0.3552, 0.0248, 0.5026], ["Dy", 0.859, 0.9446, 0.7001], ["O", 0.6012, 0.2203, 0.3822], ["O", 0.3583, 0.3807, 0.8608], ["Nd", 0.4065, 0.8144, 0.2508], ["O", 0.3324, 0.4734, 0.6115], ["O", 0.2189, 0.0481, 0.9324], ["O", 0.1143, 0.207, 0.1435], ["O", 0.3039, 0.4192, 0.3246], ["Nd", 0.6597, 0.5767, 0.075], ["Nd", 0.4312, 0.2856, 0.7048], ["O", 0.1439, 0.2613, 0.7804], ["O", 0.4776, 0.9323, 0.3826], ["O", 0.5483, 0.456, 0.4135], ["O", 0.2597, 0.6543, 0.2024], ["O", 0.1445, 0.4238, 0.027], ["O", 0.5879, 0.6761, 0.922], ["O", 0.6561, 0.7166, 0.5227], ["O", 0.2906, 0.6392, 0.8423], ["O", 0.7129, 0.8758, 0.8186], ["O", 0.0493, 0.5707, 0.8613], ["Dy", 0.4518, 0.5623, 0.8727], ["Nd", 0.7085, 0.4028, 0.7736], ["O", 0.7784, 0.7599, 0.0793], ["O", 0.5642, 0.1608, 0.9631], ["O", 0.4834, 0.9528, 0.1212], ["O", 0.6149, 0.2423, 0.6844], ["Nd", 0.7204, 0.1959, 0.5318], ["O", 0.596, 0.4421, 0.9192], ["Nd", 0.4754, 0.3295, 0.0267], ["Dy", 0.4315, 0.3006, 0.394], ["Nd", 0.3757, 0.8233, 0.7509], ["Dy", 0.9437, 0.572, 0.7115], ["O", 0.9517, 0.3936, 0.1699], ["O", 0.4853, 0.6765, 0.7131], ["O", 0.3875, 0.5217, 0.0483], ["O", 0.9169, 0.2275, 0.984], ["Dy", 0.6177, 0.8918, 0.4947], ["O", 0.9332, 0.7577, 0.3109], ["O", 0.0187, 0.0354, 0.7296], ["Nd", 0.4789, 0.583, 0.5455], ["Nd", 0.5775, 0.0712, 0.2473], ["O", 0.3915, 0.1216, 0.7894]]}, "run_times": ["r²SCAN and HSE06 on the channel's crystal in our DFT code (8 atoms): 52 s on 16 vCPUs (AMD EPYC).", "melt, quench and vibrations of the glass with PET-MAD, 6 runs (100 atoms): 1,893 to 3,154 s each on 4 vCPUs (AMD EPYC).", "r²SCAN relaxation of the glass in our DFT code, 6 runs (100 atoms): 210 to 644 s each on 16 vCPUs (Intel Xeon).", "levels of the glass in our DFT code, once with HSE06 and twice with dielectric-dependent PBE0, 6 runs (100 atoms): 318 to 732 s each on 16 vCPUs (Intel Xeon).", "melt and quench of the insulator on the channel with PET-MAD, 10 runs (240 atoms): 828 to 2,774 s each on 16 vCPUs (AMD EPYC, Intel Xeon).", "r²SCAN relaxation of the stack in our DFT code, 10 runs (240 atoms): 406 to 1,346 s each on 16 vCPUs (AMD EPYC, Intel Xeon)."]}